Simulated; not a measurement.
{"formula": "K2TcI6", "space_group": "P2_1/c", "property": "orbital make-up of the electronic states", "method": {"name": "r²SCAN+rVV10, with Löwdin's projections of the states", "program": "our DFT code", "known_error": "In our tests on 61 crystals, our DFT code and VASP agreed within 0.05 eV on a centre and 1 point on a share nine times in ten, but another choice of orbitals often changes a share by 10 to 60% of itself, and typically moves a centre by 0.1 eV, or by 0.3 for an early metal's d and 0.7 for a metal's p."}, "notes": ["Our DFT code projects the states on free atoms' orbitals, made orthogonal by Löwdin's method, and our own script averages over energy, so counts and shares are approximate.", "A shell's centre is the mean energy of the middle 80% of its filled states, over all its element's atoms, and its marks are the means around their 10% and 90% points. Its count includes its share of the bonds, so a formally empty shell has one too.", "Energies are from the valence-band top, and states are counted down to −12 eV, or −17 for K 3p and I 5p. A shell may have gaps between its marks, so its centre is a mean and needn't be a level. Weight in a distant band can pull a mark far out, and the centre too.", "The shares of the highest filled and the lowest empty state are means over any states that are degenerate with them. Those within 0.3 eV can differ, since a flatter band nearby can outweigh that state.", "The rest of the states lies in shells that aren't named, such as most elements' outer s, or in no orbital, as between the atoms. Most metals' empty p shells aren't projected on, so their neighbours' counts and shares take in part of that weight.", "These states are calculated without spin–orbit coupling, which would split I 5p.", "The remaining notes are on the crystal's structure and ground state.", "Without a U, the gap in r²SCAN+rVV10 of a compound with moments on an open d shell can be several times too narrow.", "With spin–orbit coupling a gap in r²SCAN+rVV10 is usually too narrow, so it needn't be nearer the real one than the gap without.", "r²SCAN+rVV10 can choose the wrong magnetic order, or give one to a crystal that really has none."], "caution": "The crystal's structure or ground state is in some doubt; see the notes after the results.", "values": {"filled_shells": {"K 3p": {"electrons_per_atom": 6.0, "centre_eV": -12.85, "lower_mark_eV": -12.9, "upper_mark_eV": -12.7}, "Tc 4d": {"electrons_per_atom": 5.7, "centre_eV": -2.65, "lower_mark_eV": -3.8, "upper_mark_eV": -0.7}, "I 5p": {"electrons_per_atom": 5.4, "centre_eV": -1.45, "lower_mark_eV": -3.2, "upper_mark_eV": -0.2}}, "shares_within_0.3_eV_of_the_valence_band_top_percent": {"I 5p": 96, "Tc 4d": 3, "the rest": 1}, "shares_within_0.3_eV_of_the_conduction_band_bottom_percent": {"Tc 4d": 78, "I 5p": 18, "the rest": 4}, "shares_of_the_highest_filled_state_percent": {"I 5p": 99, "the rest": 1}, "shares_of_the_lowest_empty_state_percent": {"Tc 4d": 84, "I 5p": 11, "the rest": 5}}, "structure": {"cell": {"a": 7.715, "b": 7.965, "c": 13.52, "beta": 124.19}, "sites": [["K", "4e", 0.2777, 0.0705, 0.7508], ["Tc", "2a", 0, 0, 0], ["I", "4e", 0.1696, 0.501, 0.7408], ["I", "4e", 0.2216, 0.7128, 0.0288], ["I", "4e", 0.3259, 0.1943, 0.0361]], "relaxed_in": "r²SCAN+rVV10", "starting_structure": "a measured one from the Crystallography Open Database"}, "ground_state": {"method": "r²SCAN+rVV10", "program": "our DFT code", "energy_above_hull_meV_per_atom": 0, "magnetic_order": "antiferromagnetic"}, "notes_on_the_results": {"notes": ["The highest energy at which K 3p holds most of the states is −12.80 eV, and the next band begins 0.40 eV above that.", "The remaining notes are on the crystal's structure and ground state.", "An estimate puts this formula's other structure higher. It rests on a stored DFT result in our DFT code's r²SCAN, shifted by a fit to the scale of our DFT code's r²SCAN+rVV10. Only the shift depends on a structure that a learned potential relaxed.", "The ground state's band edges weren't searched for again with spin–orbit coupling, so its gap with that may be too wide."]}, "run_times": {"this_property": ["Our DFT code, r²SCAN+rVV10 single point with density of states (18 atoms, 48 k-points, 245-point k-mesh for the density of states, spin-polarised): 3.7 min on 16 vCPUs (AMD EPYC)."]}}